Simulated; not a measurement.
{"material": "TaIr on CdSe(10-10)", "family": "metallic compounds on III–V and II–VI semiconductors", "design": {"semiconductor": "CdSe", "face": "(10-10)", "contact": "TaIr"}, "name": "TaIr on CdSe(10-10)", "semiconductor": "CdSe", "semiconductor_face": "(10-10)", "contact": "TaIr", "contact_structure": "relaxed from COD 1523600", "contact_space_group": "Pmma", "spin": "none, so any magnetic order is left out", "terminating_element": null, "segregated_element": null, "method": "Periodic cells of alternating semiconductor and contact, each with two interfaces and its own orientation of the contact, which takes the strain. The learned potential PET-MAD chose each cell's endings and arrangement. Our DFT code then relaxed all but the semiconductor's middle in r²SCAN (PAW, 480 eV). A barrier joins r²SCAN's Fermi level to the bulk's HSE06 band edges through the electrostatic potential in that middle, with spin–orbit coupling in the valence edge. It and the interface energy are means of the cell's two interfaces. The interface energy is against the bulk semiconductor and the strained contact, whose strain energy is the learned potential's, at the chemical potentials given, which are in the middle of any range that is left free, and against the pure element for any added atoms. That with no reservoir has each cell at the potentials that favour it least, of those that the two crystals allow. A relaxation has settled once its forces are under 0.12 eV/Å and the next step promises under 0.03 eV, or once they are under 0.35 eV/Å and two steps have gained under 0.03 eV.", "check_against_measurements": {"summary": "This method failed its comparison with measurements on such contacts. Against 47 published barriers of cleanly laid contacts on III–V crystals, nearly all pure metals and two on an antimony-covered face, it was 0.30 eV off (root mean square), and 0.19 eV too low on average. The difference between two contacts on one crystal was 0.22 eV off, which is worse than the 0.17 eV of predicting none, though the difference between two semiconductors under one metal did beat that. These compounds, the ordered alloys and interface energies are unchecked. So these values are this method's, and aren't known to be a real contact's.", "properties": {}}, "notes": ["with one cell, the barrier is that of the arrangement found, and another search could give a different one", "every interface is clean and at 0 K; the search lets the outer 3 to 4 Å of each crystal mix, which for a reactive metal can take up most or all of the contact, as that may be only 11 Å thick", "the search is short and can miss the lowest arrangement, and the barriers have no image lowering or band bending", "the k-mesh is shifted to leave out the zone's centre, so states at a band's very edge aren't sampled; a negative barrier means that the Fermi level lies in the band, and its size is rough", "VASP supplied the band edges' small steps from the k-mesh to the true extrema, and the spin–orbit shift", "the comparison with measurements above has no II–VI crystal; in a separate one, electron barriers on ZnS, ZnTe and CdTe were nearly 0.4 eV too low"], "caution": "Some of these results are doubtful; see the notes after them.", "electron_barrier_eV": -0.09, "hole_barrier_eV": 1.51, "hse06_band_gap_eV": 1.41, "interface_energy_J_per_m2": 1.01, "interface_energy_with_no_reservoir_J_per_m2": 1.48, "values_are": "means over the cells", "cells_without_a_result": 0, "barrier_standard_error_eV": 0.31, "barrier_standard_error_is": "from the difference between a cell's two interfaces", "chemical_potentials_against_the_elements_eV": {"Cd": -0.76, "Se": -0.76, "Ta": -0.64, "Ir": -0.64}, "cells": [{"contact_face": "(100)", "contact_strains_percent": [1.2, -5.5], "area_angstrom2": 92.4, "formula": "Cd36Ir49Se43Ta49", "electron_barrier_eV": -0.09, "hole_barrier_eV": 1.51, "interface_energy_J_per_m2": 1.01, "rough_electron_barriers_at_the_semiconductors_upper_and_lower_faces_from_the_field_in_its_middle_eV": [0.22, -0.41], "depth_of_the_deepest_atom_whose_bonding_differs_from_the_bulks_angstrom": 4.2, "k_mesh": [4, 2, 1], "largest_force_eV_per_angstrom": 0.076, "relaxation_settled": true, "thickest_mixed_layer_angstrom": 0.0, "contact_atoms": 98, "contact_atoms_over_3.6_angstrom_from_the_semiconductors": 70, "structure_from_the_learned_potential": {"lattice_angstrom": [[0.0, 7.089, 0.0], [-13.038, 0.0, 0.0], [2.496, -3.666, 40.496]], "species": ["Ta", "Ta", "Ta", "Ta", "Ta", "Ta", "Ta", "Ir", "Ir", "Ir", "Ir", "Ir", "Ir", "Ir", "Ir", "Ir", "Ir", "Ir", "Ir", "Ir", "Ir", "Ta", "Ta", "Ta", "Ta", "Ta", "Ta", "Ta", "Se", "Se", "Se", "Se", "Cd", "Cd", "Cd", "Se", "Se", "Se", "Se", "Se", "Cd", "Cd", "Se", "Cd", "Cd", "Se", "Cd", "Se", "Cd", "Se", "Cd", "Se", "Cd", "Se", "Cd", "Se", "Cd", "Se", "Cd", "Se", "Cd", "Se", "Cd", "Se", "Cd", "Se", "Cd", "Se", "Cd", "Se", "Cd", "Se", "Cd", "Se", "Cd", "Se", "Cd", "Se", "Cd", "Se", "Cd", "Se", "Cd", "Se", "Cd", "Se", "Cd", "Se", "Cd", "Se", "Cd", "Se", "Cd", "Se", "Cd", "Se", "Se", "Cd", "Cd", "Se", "Cd", "Cd", "Se", "Se", "Se", "Se", "Se", "Ta", "Ta", "Ta", "Ta", "Ta", "Ta", "Ta", "Ir", "Ir", "Ir", "Ir", "Ir", "Ir", "Ir", "Ir", "Ir", "Ir", "Ir", "Ta", "Ir", "Ta", "Ir", "Ir", "Ta", "Ta", "Ta", "Ta", "Ta", "Ir", "Ir", "Ir", "Ir", "Ir", "Ir", "Ir", "Ta", "Ta", "Ta", "Ta", "Ta", "Ta", "Ta", "Ta", "Ta", "Ta", "Ta", "Ta", "Ta", "Ta", "Ir", "Ir", "Ir", "Ir", "Ir", "Ir", "Ir", "Ir", "Ir", "Ir", "Ir", "Ir", "Ir", "Ir", "Ta", "Ta", "Ta", "Ta", "Ta", "Ta", "Ta"], "cartesian_positions_angstrom": [[-7.823, 1.007, -15.682], [-11.688, 5.18, -15.708], [-0.481, 0.256, -15.734], [-9.758, 3.084, -15.722], [-2.276, 2.334, -15.786], [-5.899, 6.216, -15.73], [-4.054, 4.328, -15.765], [-7.051, 3.657, -15.428], [-1.333, 4.812, -15.218], [-3.162, 6.859, -15.186], [-8.965, 5.661, -15.441], [-12.563, 2.731, -15.244], [-5.069, 1.726, -15.261], [-10.761, 0.646, -15.312], [-3.206, 3.273, -13.455], [-4.982, 5.334, -13.431], [-8.883, 2.103, -13.498], [-12.472, 6.326, -13.455], [-1.426, 1.204, -13.424], [-6.727, 0.316, -13.4], [-10.626, 4.242, -13.442], [-7.839, 4.826, -13.125], [-0.399, 3.754, -12.891], [-5.958, 2.831, -12.977], [-2.247, 5.794, -12.828], [-11.622, 1.695, -12.845], [-4.093, 0.791, -12.773], [-9.778, 6.755, -12.907], [-8.033, 3.007, -11.328], [-0.225, 5.642, -11.139], [-0.592, 1.855, -11.117], [-7.702, 6.628, -11.235], [-10.854, 3.868, -10.768], [-5.732, 4.822, -10.663], [-2.587, 3.635, -10.636], [-4.847, 2.188, -10.618], [-3.544, 6.409, -10.608], [-10.522, 0.845, -10.644], [-10.851, 4.341, -8.212], [-6.489, 4.474, -8.117], [-2.24, 6.905, -8.189], [-11.017, 6.972, -8.213], [-2.128, 4.26, -8.103], [-6.582, 7.031, -7.661], [-8.686, 3.56, -6.893], [-8.851, 0.901, -6.913], [-4.338, 3.573, -6.858], [-4.313, 0.909, -6.894], [-12.981, 3.463, -6.855], [-13.135, 0.807, -6.972], [-4.346, 7.088, -4.391], [-4.346, 4.424, -4.391], [-13.038, 7.088, -4.391], [-13.038, 4.424, -4.391], [-8.692, 7.088, -4.391], [-8.692, 4.424, -4.391], [-6.519, 3.544, -3.136], [-6.519, 0.879, -3.136], [-2.173, 3.544, -3.136], [-2.173, 0.879, -3.136], [-10.865, 3.544, -3.136], [-10.865, 0.879, -3.136], [-2.173, 7.088, -0.627], [-2.173, 4.424, -0.627], [-10.865, 7.088, -0.627], [-10.865, 4.424, -0.627], [-6.519, 7.088, -0.627], [-6.519, 4.424, -0.627], [-4.346, 3.544, 0.627], [-4.346, 0.879, 0.627], [-13.038, 3.544, 0.627], [-13.038, 0.879, 0.627], [-8.692, 3.544, 0.627], [-8.692, 0.879, 0.627], [-13.038, 7.088, 3.136], [-13.038, 4.424, 3.136], [-8.692, 7.088, 3.136], [-8.692, 4.424, 3.136], [-4.346, 7.088, 3.136], [-4.346, 4.424, 3.136], [-2.173, 3.544, 4.391], [-2.173, 0.879, 4.391], [-10.865, 3.544, 4.391], [-10.865, 0.879, 4.391], [-6.519, 3.544, 4.391], [-6.519, 0.879, 4.391], [-10.958, 7.106, 6.9], [-10.883, 4.405, 6.923], [-6.441, 7.077, 6.894], [-6.567, 4.416, 6.884], [-2.015, 7.098, 6.883], [-2.22, 4.431, 6.939], [-0.046, 3.215, 7.703], [-4.237, 1.028, 7.963], [-8.728, 3.382, 8.036], [-8.686, 0.743, 8.186], [-13.009, 0.742, 8.338], [-4.386, 3.779, 8.387], [-4.024, 0.049, 10.36], [-8.31, 4.335, 10.576], [-5.625, 4.845, 10.665], [-8.734, 0.199, 10.718], [-6.046, 1.998, 10.917], [-1.948, 1.917, 11.119], [-11.544, 5.122, 11.145], [-2.053, 5.322, 11.125], [-11.414, 1.626, 11.237], [-7.766, 2.708, 12.76], [-9.562, 4.864, 12.839], [-11.368, 6.867, 13.024], [-5.861, 0.536, 13.029], [-0.219, 1.693, 13.048], [-3.963, 5.578, 13.05], [-2.129, 3.648, 13.049], [-5.023, 3.169, 13.088], [-3.21, 1.088, 13.138], [-6.842, 5.224, 13.263], [-1.179, 6.329, 13.262], [-12.413, 4.256, 13.318], [-8.591, 0.26, 13.386], [-10.334, 2.393, 13.396], [-8.438, 3.873, 15.24], [-6.597, 1.83, 15.231], [-10.177, 5.996, 15.384], [-4.632, 6.955, 15.394], [-3.812, 2.523, 15.378], [-0.827, 2.997, 15.4], [-5.648, 4.428, 15.445], [-11.968, 0.993, 15.435], [-2.727, 4.982, 15.428], [-1.94, 0.578, 15.435], [-0.045, 5.676, 15.486], [-11.217, 3.595, 15.567], [-7.462, 6.412, 15.615], [-9.323, 1.442, 15.683], [-12.535, 4.043, 17.86], [-1.385, 6.069, 17.79], [-3.281, 0.995, 17.751], [-7.006, 4.996, 17.824], [-5.16, 2.985, 17.718], [-8.836, -0.048, 17.904], [-10.678, 2.011, 17.923], [-2.151, 3.421, 17.728], [-4.031, 5.426, 17.804], [-5.892, 0.346, 17.906], [-9.624, 4.436, 17.839], [-7.76, 2.382, 17.948], [-11.471, 6.488, 17.783], [-0.285, 1.427, 17.727], [-13.06, 5.374, 20.079], [-1.913, 0.455, 19.966], [-3.792, 2.585, 19.976], [-7.462, 6.493, 20.243], [-5.624, 4.589, 20.098], [-9.328, 1.311, 20.3], [-11.181, 3.289, 20.238], [-0.928, 2.906, 20.21], [-2.715, 5.014, 20.275], [-4.554, 7.081, 20.314], [-8.401, 3.921, 20.228], [-6.457, 1.986, 20.294], [-10.299, 5.891, 20.188], [-12.16, 0.829, 20.173], [-11.76, 4.782, 22.377], [-0.659, 6.736, 22.257], [-2.5, 1.69, 22.25], [-5.968, 5.924, 22.523], [-4.221, 3.82, 22.352], [-7.86, 0.871, 22.55], [-9.771, 2.862, 22.535], [-1.495, 4.142, 22.793], [-3.283, 6.269, 22.786], [-5.21, 1.403, 22.693], [-9.027, 5.49, 22.627], [-7.121, 3.532, 22.619], [-10.93, 0.276, 22.653], [-12.768, 2.172, 22.736]]}, "structure_relaxed_in_r2scan": {"lattice_angstrom": [[0.0, 7.089, 0.0], [-13.038, 0.0, 0.0], [2.473, -3.595, 40.583]], "species": ["Ta", "Ta", "Ta", "Ta", "Ta", "Ta", "Ta", "Ir", "Ir", "Ir", "Ir", "Ir", "Ir", "Ir", "Ir", "Ir", "Ir", "Ir", "Ir", "Ir", "Ir", "Ta", "Ta", "Ta", "Ta", "Ta", "Ta", "Ta", "Se", "Se", "Se", "Se", "Cd", "Cd", "Cd", "Se", "Se", "Se", "Se", "Se", "Cd", "Cd", "Se", "Cd", "Cd", "Se", "Cd", "Se", "Cd", "Se", "Cd", "Se", "Cd", "Se", "Cd", "Se", "Cd", "Se", "Cd", "Se", "Cd", "Se", "Cd", "Se", "Cd", "Se", "Cd", "Se", "Cd", "Se", "Cd", "Se", "Cd", "Se", "Cd", "Se", "Cd", "Se", "Cd", "Se", "Cd", "Se", "Cd", "Se", "Cd", "Se", "Cd", "Se", "Cd", "Se", "Cd", "Se", "Cd", "Se", "Cd", "Se", "Se", "Cd", "Cd", "Se", "Cd", "Cd", "Se", "Se", "Se", "Se", "Se", "Ta", "Ta", "Ta", "Ta", "Ta", "Ta", "Ta", "Ir", "Ir", "Ir", "Ir", "Ir", "Ir", "Ir", "Ir", "Ir", "Ir", "Ir", "Ta", "Ir", "Ta", "Ir", "Ir", "Ta", "Ta", "Ta", "Ta", "Ta", "Ir", "Ir", "Ir", "Ir", "Ir", "Ir", "Ir", "Ta", "Ta", "Ta", "Ta", "Ta", "Ta", "Ta", "Ta", "Ta", "Ta", "Ta", "Ta", "Ta", "Ta", "Ir", "Ir", "Ir", "Ir", "Ir", "Ir", "Ir", "Ir", "Ir", "Ir", "Ir", "Ir", "Ir", "Ir", "Ta", "Ta", "Ta", "Ta", "Ta", "Ta", "Ta"], "cartesian_positions_angstrom": [[-7.836, 1.211, -15.657], [-11.604, 5.31, -15.677], [-0.404, 0.276, -15.67], [-9.688, 3.291, -15.68], [-2.246, 2.306, -15.734], [-5.973, 6.296, -15.721], [-4.106, 4.315, -15.728], [-6.982, 3.831, -15.462], [-1.378, 4.856, -15.36], [-3.217, 6.895, -15.374], [-8.877, 5.848, -15.397], [-12.56, 2.819, -15.325], [-5.113, 1.799, -15.398], [-10.711, 0.786, -15.308], [-3.226, 3.304, -13.497], [-5.022, 5.369, -13.478], [-8.902, 2.198, -13.463], [-12.436, 6.438, -13.432], [-1.49, 1.203, -13.436], [-6.764, 0.376, -13.421], [-10.636, 4.345, -13.425], [-7.863, 4.849, -13.076], [-0.431, 3.822, -12.982], [-5.937, 2.846, -13.0], [-2.355, 5.84, -12.931], [-11.583, 1.794, -12.856], [-4.136, 0.832, -12.789], [-9.791, 6.855, -12.861], [-7.971, 2.987, -11.311], [-0.311, 5.696, -11.239], [-0.603, 1.923, -11.21], [-7.7, 6.667, -11.246], [-10.784, 4.004, -10.763], [-5.698, 4.865, -10.72], [-2.639, 3.665, -10.694], [-4.855, 2.19, -10.6], [-3.537, 6.447, -10.615], [-10.537, 0.956, -10.594], [-10.857, 4.4, -8.178], [-6.491, 4.514, -8.126], [-2.248, 6.929, -8.236], [-11.015, 7.038, -8.202], [-2.124, 4.275, -8.108], [-6.567, 7.077, -7.715], [-8.669, 3.588, -6.918], [-8.832, 0.929, -6.898], [-4.343, 3.59, -6.888], [-4.306, 0.923, -6.875], [-12.998, 3.469, -6.871], [-13.156, 0.813, -6.951], [-4.346, 7.088, -4.391], [-4.346, 4.424, -4.391], [-13.038, 7.088, -4.391], [-13.038, 4.424, -4.391], [-8.692, 7.088, -4.391], [-8.692, 4.424, -4.391], [-6.519, 3.544, -3.136], [-6.519, 0.879, -3.136], [-2.173, 3.544, -3.136], [-2.173, 0.879, -3.136], [-10.865, 3.544, -3.136], [-10.865, 0.879, -3.136], [-2.173, 7.088, -0.627], [-2.173, 4.424, -0.627], [-10.865, 7.088, -0.627], [-10.865, 4.424, -0.627], [-6.519, 7.088, -0.627], [-6.519, 4.424, -0.627], [-4.346, 3.544, 0.627], [-4.346, 0.879, 0.627], [-13.038, 3.544, 0.627], [-13.038, 0.879, 0.627], [-8.692, 3.544, 0.627], [-8.692, 0.879, 0.627], [-13.038, 7.088, 3.136], [-13.038, 4.424, 3.136], [-8.692, 7.088, 3.136], [-8.692, 4.424, 3.136], [-4.346, 7.088, 3.136], [-4.346, 4.424, 3.136], [-2.173, 3.544, 4.391], [-2.173, 0.879, 4.391], [-10.865, 3.544, 4.391], [-10.865, 0.879, 4.391], [-6.519, 3.544, 4.391], [-6.519, 0.879, 4.391], [-10.987, 7.109, 6.915], [-10.882, 4.416, 6.906], [-6.45, 7.078, 6.928], [-6.534, 4.417, 6.87], [-2.015, 7.095, 6.9], [-2.201, 4.43, 6.917], [-0.034, 3.207, 7.673], [-4.228, 0.984, 7.999], [-8.704, 3.435, 8.05], [-8.727, 0.791, 8.129], [-13.024, 0.752, 8.358], [-4.366, 3.727, 8.395], [-4.085, 0.131, 10.477], [-8.243, 4.483, 10.525], [-5.444, 4.704, 10.791], [-8.769, 0.265, 10.71], [-6.258, 1.893, 10.76], [-2.075, 2.251, 11.222], [-11.568, 5.261, 11.172], [-1.913, 5.727, 11.397], [-11.39, 1.9, 11.188], [-7.746, 2.932, 12.695], [-9.518, 5.029, 12.765], [-11.32, 7.085, 12.909], [-5.882, 0.775, 13.074], [-0.195, 2.04, 13.022], [-3.902, 5.831, 13.214], [-2.06, 3.927, 13.186], [-5.0, 3.409, 13.311], [-3.214, 1.342, 13.291], [-6.777, 5.44, 13.366], [-0.975, 6.699, 13.47], [-12.321, 4.52, 13.484], [-8.559, 0.447, 13.426], [-10.33, 2.56, 13.399], [-8.52, 3.971, 15.164], [-6.667, 1.989, 15.262], [-10.347, 6.052, 15.247], [-4.631, 7.192, 15.467], [-3.813, 2.786, 15.592], [-0.821, 3.207, 15.524], [-5.737, 4.616, 15.606], [-12.128, 1.073, 15.343], [-2.688, 5.23, 15.561], [-1.992, 0.818, 15.596], [-0.036, 5.761, 15.751], [-11.16, 3.579, 15.687], [-7.654, 6.472, 15.741], [-9.424, 1.413, 15.745], [-12.476, 4.357, 17.971], [-1.371, 6.367, 17.957], [-3.292, 1.271, 17.914], [-6.81, 5.456, 18.191], [-5.114, 3.331, 17.966], [-8.619, 0.417, 18.203], [-10.578, 2.366, 18.046], [-2.129, 3.664, 17.91], [-4.014, 5.734, 17.866], [-5.948, 0.83, 17.725], [-9.537, 4.979, 17.838], [-7.801, 2.999, 17.68], [-11.351, 6.894, 17.926], [-0.255, 1.712, 17.85], [-12.97, 5.837, 20.233], [-1.819, 0.738, 20.229], [-3.648, 2.675, 20.276], [-7.339, 6.73, 20.469], [-5.456, 4.624, 20.401], [-9.268, 1.797, 20.365], [-11.109, 3.857, 20.251], [-0.83, 3.272, 20.277], [-2.733, 5.267, 20.285], [-4.68, 7.227, 20.186], [-8.321, 4.282, 20.306], [-6.56, 2.174, 20.159], [-10.125, 6.361, 20.366], [-11.999, 1.284, 20.305], [-11.553, 5.187, 22.555], [-0.368, 7.229, 22.525], [-2.214, 2.163, 22.56], [-5.919, 6.193, 22.65], [-4.072, 4.174, 22.622], [-7.824, 1.136, 22.622], [-9.713, 3.15, 22.588], [-1.41, 4.763, 22.68], [-3.277, 6.792, 22.645], [-5.176, 1.727, 22.624], [-8.909, 5.729, 22.833], [-7.051, 3.737, 22.751], [-10.785, 0.66, 22.777], [-12.609, 2.728, 22.723]]}}], "notes_on_the_results": {"notes": ["in cell 1 the two interfaces together are rich in the semiconductor's anions, as the search could choose among a face's endings and add atoms; a real contact with fewer to draw on could have another barrier", "at electron barriers under 0.16 eV the Fermi level is inside r²SCAN's own conduction band, whose electrons may hold the barrier up", "the search could add or remove atoms at the chemical potentials given, as if from a reservoir, and the interface energy includes what that gained; had the two crystals been their only source, with pure elements left over, the same cells would give 1.48 J/m², or less if those elements reacted in turn", "the calculated gap is 0.2 to 0.4 eV narrower than the measured one"]}, "run_times": ["structure search with the learned potential PET-MAD (177 atoms): 1,553 s on 16 vCPUs (AMD EPYC).", "r²SCAN relaxation in our DFT code (177 atoms): 683 s on 60 vCPUs (AMD EPYC).", "r²SCAN single point in our DFT code (177 atoms): 303 s on 60 vCPUs (AMD EPYC)."]}